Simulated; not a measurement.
{"formula": "ZnInGa", "space_group": "C2/m", "property": "relaxed structure and formation energy", "method": {"name": "r²SCAN", "program": "dft", "known_error": "On alloys and other crystals with few anions or none in our tests, it missed measured formation enthalpies by 0.05 eV per atom and volumes by 1.5% on average. Its competing phases and elements may have used any of our builds. Put on one zero, their energies agreed within 0.13 meV per atom in nine of ten, but about one magnetic run in fifty ended in another state."}, "notes": ["The hull is built from a list of measured and predicted phases of these elements, in the same method. Most of those were relaxed by a learned potential and then loosely by DFT, which in a few left the potential's cell as it was.", "The states at the Fermi level are averaged over about 0.1 eV.", "The formation energy is relative to hcp Zn, tetragonal In and α-Ga.", "Our list of phases has no other structure of this formula, so none was compared."], "structure": {"cell": {"a": 9.364, "b": 4.148, "c": 7.49, "beta": 124.96}, "sites": [["Zn", "4i", 0.1502, 0, 0.1886], ["In", "4i", 0.4241, 0, 0.1541], ["Ga", "4i", 0.1645, 0, 0.5539]], "relaxed_in": "r²SCAN", "before_relaxation": {"source": "a calculated one from the Alexandria database", "space_group": "C2/m", "cell": {"a": 10.138, "b": 3.996, "c": 7.505, "beta": 125.52}, "sites": [["Zn", "4i", 0.1446, 0, 0.1821], ["In", "4i", 0.4209, 0, 0.1677], ["Ga", "4i", 0.1603, 0, 0.5575]]}}, "values": {"formation_energy_eV_per_atom": 0.056, "energy_above_hull_meV_per_atom": 62, "cohesive_energy_eV_per_atom": 2.18, "band_gap_eV": 0.0, "states_at_fermi_level_per_eV_per_atom": 0.32, "unenhanced_sommerfeld_coefficient_mJ_per_K2_per_mol_of_atoms": 0.75, "density_g_per_cm3": 6.96, "volume_Å3_per_atom": 19.87, "magnetic_order": "none", "dimensions_of_bonding": 3, "is_polar": false, "nearest_neighbours_Å": {"Zn–Zn": 2.6, "Zn–Ga": 2.66, "Zn–In": 2.72}, "neighbours": {"Zn": "1 Zn at 2.60 Å, 3 Ga (1 at 2.66 and 2 at 2.68 Å) and 5 In (1 at 2.72, 2 at 2.87 and 2 at 3.05 Å)", "In": "5 Zn (1 at 2.72, 2 at 2.87 and 2 at 3.05 Å), 5 Ga (1 at 3.16, 2 at 3.26 and 2 at 3.44 Å) and 3 In (1 at 3.33 and 2 at 3.41 Å)", "Ga": "3 Zn (1 at 2.66 and 2 at 2.68 Å), 3 Ga (1 at 2.70 and 2 at 3.00 Å) and 5 In (1 at 3.16, 2 at 3.26 and 2 at 3.44 Å)"}, "lowest_mixture_of_other_formulas": [{"formula": "ZnIn2", "space_group": "Fm-3m", "share_of_atoms": 0.5, "formation_energy_eV_per_atom": -0.011, "structure_is_from": "Alexandria"}, {"formula": "Ga", "share_of_atoms": 0.333}, {"formula": "Zn", "share_of_atoms": 0.167}], "energy_above_that_mixture_meV_per_atom": 62}, "notes_on_the_results": {"notes": ["DFT reaches this structure both by itself and after a learned potential has taken the relaxation's first steps. No distortion of lower symmetry was looked for, except any that an order of spins or orbitals brings, so the crystal may be unstable against one.", "No lower state came from starting with parallel spins."]}, "run_times": {"relaxation_and_ground_state": ["The learned potential PET-MAD, first guess at the structure, which DFT may not use (6 atoms): 16 s on 4 vCPUs (AMD EPYC).", "r²SCAN single point, 10 runs (6 atoms): from 8 s (72 k-points, spin-polarised) to 21 s (768 k-points) on 4 vCPUs (AMD EPYC), summing to 2.4 min.", "r²SCAN relaxation, 4 runs (6 atoms): from 13 s (324 k-points, 11 steps) to 24 s (768 k-points, 10 steps) on 16 vCPUs (AMD EPYC), summing to 78 s.", "r²SCAN relaxation (6 atoms, 144 k-points, 6 steps): 17 s on 4 vCPUs (AMD EPYC).", "r²SCAN single point with band energies (6 atoms, 400 k-points, bands at 505 k-points): 10 s on 16 vCPUs (AMD EPYC).", "Together these used 35 vCPU-minutes."]}}